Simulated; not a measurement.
{"formula": "NaNiAsO4", "space_group": "R-3", "property": "magnetic ordering temperature, exchange couplings and magnons", "method": {"name": "r²SCAN+U (U = 2.4 eV on Ni) fit to collinear orders' energies, with a classical Monte Carlo", "program": "The DFT code and UppASD 6.0.2", "known_error": "On oxides and fluorides with a U it was mostly too low, and came within a quarter of the measured ordering temperature for 7 of 9 in our first test but only 1 of 11 in a second, where it gave 0.1 to 2 times the measured one, and it was far too high for a ferromagnetic iodide."}, "notes": ["The couplings are from the energies of collinear orders, with the relaxed crystal held. 11 runs were made, in cells of up to 28 atoms. The k-meshes have 24 to 50 points.", "The Curie–Weiss temperature is much rougher than an ordering temperature, and can have the wrong sign where couplings compete.", "A coupling's neighbours are the number of such pairs that an atom of its first site has, on average.", "With the same couplings, quantum spins S would have mean-field and Curie–Weiss temperatures (S + 1)/S times as large as these classical ones.", "With a U the couplings and magnons may still be too strong. Classical spins order too low, which can hide that in the temperature.", "The remaining notes are on the crystal's structure and ground state.", "In our tests on oxides of divalent Mn or Ni, the gap in r²SCAN with a U was mostly too narrow, by up to 1.8 eV.", "r²SCAN+U can choose the wrong magnetic order, or give one to a crystal that really has none."], "caution": "Some of these results are doubtful; see the notes after them.", "values": {"neel_temperature_K": 13, "mean_field_temperature_K": 28, "curie_weiss_temperature_K": -7.1, "model_keeps_the_order": true, "magnon_bandwidth_meV": 9.1, "fastest_magnon_speed_km_per_s": 3.5, "mean_spins_with_what_they_induce_μB": {"Ni": 2.0}, "chief_couplings": [{"pair": "Ni–Ni", "distance_Å": 2.86, "neighbours": 3, "spins": "33% opposed", "J_meV": 1.17}, {"pair": "Ni–Ni", "distance_Å": 4.96, "neighbours": 6, "spins": "67% opposed", "J_meV": 0.15}, {"pair": "Ni–Ni", "distance_Å": 5.72, "neighbours": 3, "spins": "opposed", "J_meV": -2.08}]}, "structure": {"cell": {"a": 4.955, "c": 26.396}, "sites": [["Na", "6c", 0, 0, 0.2129], ["Ni", "6c", 0, 0, 0.3357], ["As", "6c", 0, 0, 0.0664], ["O", "6c", 0, 0, 0.129], ["O", "18f", -0.0007, 0.3434, 0.3791]], "relaxed_in": "r²SCAN+U (U = 2.4 eV on Ni)", "starting_structure": "a calculated one from the Materials Project"}, "ground_state": {"method": "r²SCAN+U", "program": "dft", "energy_above_hull_meV_per_atom": 0, "magnetic_order": "antiferromagnetic"}, "notes_on_the_results": {"notes": ["They are fitted to E = −Σ J e·e over pairs of unit vectors, so a positive J favours parallel spins. There are 4 couplings, out to 8.7 Å, which take in those of longer bonds. Of the couplings, 1 is too small to tell from none, and taken as none. The fit misses the energies by 0.00 meV per spin, where those energies span 7.4 meV per spin.", "All of one atom's couplings add up to: Ni +7.12 meV. In such a sum each counts as positive where it favours this order. In the model, parallel spins lie 4.5 meV per spin above this order, with the structure held.", "In the model this order is stable against every small turn, so no spiral, canting or other order lies lower.", "In one direction its order has next to no stiffness, since its layers or chains are hardly coupled or since couplings cancel, and a lone layer or chain of such spins never quite orders. So the Monte Carlo's figure is only an estimate: the temperature at which the order spreads across the finite sample that was simulated, or across one of its layers. Whether and where the real crystal orders would depend on its anisotropy and on quantum fluctuations, which are left out.", "The magnons are from linear spin-wave theory without anisotropy. The long waves' speed in the slowest direction couldn't be settled."]}, "run_times": {"this_property": ["r²SCAN+U single point, 6 runs (28 atoms, spin-polarised): from 10 s to 15 s (both of those: 30 k-points) on 16 vCPUs (AMD EPYC), summing to 74 s.", "r²SCAN+U single point, 5 runs (spin-polarised): from 11 s (14 atoms, 50 k-points) to 17 s (28 atoms, 25 k-points) on 4 vCPUs (AMD EPYC), summing to 68 s.", "UppASD, classical Heisenberg Monte Carlo temperature scan with the model's ground state and spin waves (4 spins and 24 couplings per cell, supercells of some thousands of spins): 40 s on 16 vCPUs (AMD EPYC).", "Together these used 35 vCPU-minutes."]}}